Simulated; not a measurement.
{"formula": "Ba3Ag2Al7", "space_group": "R-3m", "property": "electric field gradients and quadrupole couplings", "method": {"name": "r²SCAN", "program": "dft", "known_error": "In our tests on 74 crystals, 83 quadrupole couplings of various elements lay typically 10% from the measured ones, and within 25% four times in five, though small ones can be far off."}, "notes": ["The gradients are for atoms at rest. Vzz is the tensor's principal value of largest size. A coupling is the size of eQVzz/h, for the isotope's tabulated quadrupole moment Q (Stone, IAEA, INDC(NDS)-0833, 2021). A site's number counts its element's sites in the structure's order."], "caution": "Some of these results are doubtful; see the notes after them.", "values": {"sites": {"Ba1": {"Vzz_1e21_V_per_m2": 10.5, "asymmetry": 0.0, "isotope": "137Ba", "quadrupole_coupling_size_MHz": 59.7, "highest_NQR_line_MHz": 29.9}, "Ba2": {"Vzz_1e21_V_per_m2": -2.93, "asymmetry": 0.0, "isotope": "137Ba", "quadrupole_coupling_size_MHz": 16.7, "highest_NQR_line_MHz": 8.35}, "Ag": {"Vzz_1e21_V_per_m2": -5.85, "asymmetry": 0.0}, "Al1": {"Vzz_1e21_V_per_m2": 1.03, "asymmetry": 0.0, "Vzz_axis": "along c", "isotope": "27Al", "quadrupole_coupling_size_MHz": 3.65, "highest_NQR_line_MHz": 1.09}, "Al2": {"Vzz_1e21_V_per_m2": 0.93, "asymmetry": 0.41, "Vzz_axis": "at 64° to its shortest bond (to Ag)", "isotope": "27Al", "quadrupole_coupling_size_MHz": 3.29, "highest_NQR_line_MHz": 0.955}}}, "structure": {"cell": {"a": 5.933, "c": 27.997}, "sites": [["Ba", "3a", 0, 0, 0], ["Ba", "6c", 0, 0, 0.1438], ["Ag", "6c", 0, 0, 0.3364], ["Al", "3b", 0, 0, 0.5], ["Al", "18h", 0.1636, 0.8364, 0.2551]], "relaxed_in": "r²SCAN", "starting_structure": "a calculated one from the Alexandria database"}, "ground_state": {"method": "r²SCAN", "program": "dft", "energy_above_hull_meV_per_atom": 60, "magnetic_order": "none"}, "notes_on_the_results": {"notes": ["By Löwdin's projections, Al1's p orbital along the axis of Vzz holds 0.62 electrons, and the two across it 0.70 each on average; Al2's p orbital along the axis of Vzz holds 0.66 electrons, and the two across it 0.77 each on average. These counts move charge from anions to cations, so they compare only between sites with like neighbours, and to about 0.03 electron. In our tests an imbalance of under 0.2 electron followed the gradient poorly.", "At Ba1, Ba2 and Ag, a coarser mesh of k-points may change the gradient by up to a quarter, or by 0.04 × 10²¹ V/m² where it is small."]}, "run_times": {"this_property": ["r²SCAN single point with electric field gradients (12 atoms, 864 k-points): 12 s on 16 vCPUs (AMD EPYC).", "r²SCAN single point with electric field gradients (12 atoms, 338 k-points): 17 s on 4 vCPUs (AMD EPYC).", "r²SCAN single point (12 atoms, 338 k-points): 22 s on 4 vCPUs (AMD EPYC).", "Together these used 5.8 vCPU-minutes."]}}